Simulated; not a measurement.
{"formula": "MoMnGaC", "space_group": "P6_3mc", "property": "orbital make-up of the electronic states", "method": {"name": "r²SCAN, with Löwdin's projections of the states", "program": "our DFT code", "known_error": "In our tests on 61 crystals, our DFT code and VASP agreed within 0.05 eV on a centre and 1 point on a share nine times in ten, but another choice of orbitals often changes a share by 10 to 60% of itself, and typically moves a centre by 0.1 eV, or by 0.3 for an early metal's d and 0.7 for a metal's p."}, "notes": ["Our DFT code projects the states on free atoms' orbitals, made orthogonal by Löwdin's method, and our own script averages over energy, so counts and shares are approximate.", "A shell's centre is the mean energy of the middle 80% of its filled states, over all its element's atoms, and its marks are the means around their 10% and 90% points. Its count includes its share of the bonds, so a formally empty shell has one too.", "Energies are from the Fermi level, and states are counted down to −12 eV, or −17 for Mo 4d, Ga 4s, Ga 4p and C 2p. A shell may have gaps between its marks, so its centre is a mean and needn't be a level. Weight in a distant band can pull a mark far out, and the centre too.", "Densities of states are of both spins, and are converged to about 5%, except beside narrow peaks and in dips. Those at the Fermi level are averaged over about 0.1 eV, so beside a steep edge they take in its tail.", "The rest of the states lies in shells that aren't named, such as most elements' outer s, or in no orbital, as between the atoms. Most metals' empty p shells aren't projected on, so their neighbours' counts and shares take in part of that weight.", "The remaining notes are on the crystal's structure and ground state.", "r²SCAN can give a metal moments that are too large, or that the real one lacks, and can choose the wrong order."], "structure": {"cell": {"a": 2.993, "c": 12.676}, "sites": [["Mo", "2b", "1/3", "2/3", 0], ["Mn", "2b", "1/3", "2/3", 0.3254], ["Ga", "2b", "1/3", "2/3", 0.6673], ["C", "2a", 0, 0, 0.4042]], "relaxed_in": "r²SCAN", "starting_structure": "a calculated one from the Open Quantum Materials Database"}, "values": {"filled_shells": {"Mo 4d": {"electrons_per_atom": 5.2, "centre_eV": -3.66, "lower_mark_eV": -8.3, "upper_mark_eV": -0.9}, "Mn 3d": {"electrons_per_atom": 5.6, "centre_eV": -3.05, "lower_mark_eV": -5.7, "upper_mark_eV": -1.0}, "Ga 4s": {"electrons_per_atom": 1.1, "centre_eV": -7.02, "lower_mark_eV": -9.8, "upper_mark_eV": -3.6}, "Ga 4p": {"electrons_per_atom": 2.2, "centre_eV": -3.89, "lower_mark_eV": -8.4, "upper_mark_eV": -1.5}, "C 2p": {"electrons_per_atom": 3.2, "centre_eV": -5.58, "lower_mark_eV": -7.2, "upper_mark_eV": -3.2}}, "states_at_the_fermi_level_per_eV_per_atom": 0.44, "mean_states_per_eV_per_atom_in_ranges_from_the_fermi_level": {"−1.5 to 0 eV": 0.41, "−0.3 to 0 eV": 0.28, "0 to 0.3 eV": 0.57, "0 to 1.5 eV": 0.72}, "shares_at_the_fermi_level_percent": {"Mn 3d": 48, "Mo 4d": 37, "Ga 4p": 6, "C 2p": 4, "Ga 4s": 2, "the rest": 3}, "states_at_the_fermi_level_per_eV_per_atom_of_its_element": {"Mo 4d": 0.66, "Mn 3d": 0.84, "Ga 4s": 0.033, "Ga 4p": 0.1, "C 2p": 0.069}}, "ground_state": {"method": "r²SCAN", "program": "our DFT code", "energy_above_hull_meV_per_atom": 54, "magnetic_order": "ferromagnetic"}, "notes_on_the_results": {"notes": ["Within 1.5 eV of the Fermi level the density of states, per eV and atom and averaged over about 0.1 eV, is highest (1.04) at +1.40 eV. Within 1.5 eV of the Fermi level it is lowest (0.19) at −0.25 eV."]}, "run_times": {"this_property": ["Our DFT code, r²SCAN single point with density of states (8 atoms, 588 k-points, 3,750-point k-mesh for the density of states, spin-polarised): 65 s on 16 vCPUs (Intel Xeon)."]}}